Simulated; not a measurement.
{"material": "amorphous Hf₅₁Zr₂₄Si₁₄Ta₁₁ oxide", "family": "amorphous high-κ oxides", "design": {"base": "Hf", "second": "Zr", "second_percent": 24, "third": "Si", "third_percent": 14, "fourth": "Ta", "fourth_percent": 11, "nitrogen": 0}, "nominal_atomic_percent": {"Hf": 16.69, "O": 67.27, "Si": 4.58, "Ta": 3.6, "Zr": 7.86}, "method": "One cell of this glass, which learned potentials quenched from the melt and DFT then relaxed. One cell's values scatter about the glass's. Springs kept the hot anions from pairing. So fast a quench leaves more disorder than a real glass has, and the composition may really crystallise or unmix. VASP then calculated the cells in r²SCAN+rVV10 at one k-point, without spin. A cell counts as relaxed if no force is over 0.15 eV/Å. A learned potential proposes how the ions follow a strain or a field, and directions in which it slides are pinned. That can leave one cell's modulus a fifth too high. The moduli are Voigt's averages, an upper bound. Neighbours are counted within 1.32 times the cation's usual distance to its three nearest anions, and their means are over the cations. The mean bond length averages each kind of bond's median. The formation energy is from the elements' crystals and molecules, whose runs had their own cutoff and k-meshes, with no correction. The electrons' responses are plain r²SCAN's. The spectrum is of independent electrons on a finer mesh, with the empty bands raised by HSE06's shift. Tauc's line is fitted where α is 30,000 to 200,000 per cm, and no gap is given where it ends well below the cells' lowest transitions. The index is at 633 nm, from ε∞ in a finite field, with that spectrum's dispersion.", "check_against_measurements": {"summary": "Against measurements on dense films and bulk glasses of oxides and oxynitrides, this method's mean error, and its root-mean-square error in a change, were: density 1% low and 5% (45 cases); Young's modulus 18% low and 21% (29 cases); index 1% high and 3% (34 cases); dielectric constant κ 3% low and 37% (76 cases); Tauc gap 13% low and 23% (31 cases, and 1 with no value). Over amorphous materials of all sorts, they were 1% high and 2% for 50 bond lengths, and 1% high and 13% for 53 coordination numbers. No formation energy or thermal conductivity was compared.", "properties": {"density": {"bar": "met", "least_change_taken_as_resolved": "12%"}, "Young's modulus": {"bar": "missed, with an error in a change of 21% (23% among films), against a bar of 11% and 64% for predicting no change", "least_change_taken_as_resolved": "26%"}, "refractive index": {"bar": "missed, with an error in a change of 4.1% among films, against a bar of 3.5% and 19% for predicting no change", "least_change_taken_as_resolved": "7%"}, "dielectric constant κ": {"bar": "missed, with an error in a change of 37% (45% among films), against a bar of 15% and 90% for predicting no change", "least_change_taken_as_resolved": "57%"}, "Tauc gap": {"bar": "missed, with an error in a change of 23%, against a bar of 9% and 39% for predicting no change", "least_change_taken_as_resolved": "26%"}, "mean bond length": {"bar": "missed, with an error in a change of 2.7% among films, against a bar of 2% and 22% for predicting no change", "least_change_taken_as_resolved": "4%"}, "mean coordination number": {"bar": "missed, with an error in a change of 13% (15% among films), against a bar of 10% and 69% for predicting no change", "least_change_taken_as_resolved": "17%"}}}, "atoms_in_the_cell": {"Hf": 17, "O": 68, "Si": 4, "Ta": 4, "Zr": 8}, "density_g_per_cm3": 7.388, "youngs_modulus_gpa": 109.557, "mean_coordination": 5.879, "mean_bond_length_angstrom": 2.054, "formation_energy_ev_per_atom": -3.504, "static_dielectric_constant": 18.103, "refractive_index": 2.041, "tauc_gap_ev": 5.279, "bulk_modulus_gpa": 103.448, "shear_modulus_gpa": 41.39, "electronic_dielectric_constant": 4.042, "hse06_gap_between_levels_at_gamma_ev": 5.204, "failures": [], "structure_from_the_learned_potential": {"cubic_cell_side_angstrom": 10.874, "positions_angstrom": {"Hf": [[8.185, 4.991, 8.763], [10.54, 0.719, 3.161], [10.341, 10.552, 8.748], [2.515, 6.299, 5.158], [7.44, 9.384, 3.471], [4.94, 0.655, 6.082], [3.298, 3.403, 5.802], [1.997, 10.828, 0.811], [8.213, 0.906, 0.513], [3.537, 5.923, 8.797], [5.891, 1.95, 3.169], [5.229, 6.254, 3.526], [6.305, 2.0, 8.575], [10.694, 3.62, 5.026], [1.292, 8.041, 9.749], [2.372, 9.527, 6.419], [8.193, 1.2, 5.566]], "O": [[3.266, 5.181, 6.836], [4.76, 2.559, 6.801], [8.256, 1.988, 9.499], [6.219, 1.024, 10.557], [7.186, 3.546, 7.655], [4.156, 2.236, 4.2], [6.205, 0.302, 4.378], [4.366, 7.269, 5.134], [9.081, 10.504, 6.944], [2.392, 7.064, 3.19], [1.758, 3.256, 4.304], [2.748, 4.832, 10.35], [9.072, 4.628, 4.185], [6.821, 0.86, 6.917], [9.426, 7.95, 6.224], [9.778, 5.67, 1.749], [10.714, 8.577, 8.413], [3.201, 7.383, 10.293], [6.694, 4.962, 2.401], [0.2, 1.257, 5.144], [4.798, 0.572, 1.967], [3.774, 10.626, 10.643], [9.595, 2.715, 0.58], [9.858, 0.207, 1.429], [4.473, 6.068, 1.546], [2.809, 0.794, 5.941], [2.005, 4.472, 1.976], [1.041, 7.035, 0.741], [7.149, 10.222, 1.631], [9.232, 2.747, 6.116], [7.088, 7.143, 0.517], [0.932, 0.01, 7.255], [0.816, 10.011, 10.361], [4.68, 3.03, 1.634], [5.706, 8.325, 2.859], [4.863, 0.449, 8.248], [7.291, 8.69, 7.876], [4.405, 9.584, 6.548], [7.501, 2.203, 1.978], [5.312, 5.505, 9.769], [7.645, 4.482, 10.773], [8.856, 6.821, 9.022], [9.928, 4.104, 9.168], [1.372, 6.419, 8.557], [2.565, 1.887, 0.544], [9.598, 8.224, 0.284], [2.996, 9.265, 1.803], [5.867, 9.04, 10.279], [2.542, 9.159, 8.462], [6.882, 5.926, 7.295], [1.618, 0.878, 2.614], [3.877, 4.885, 4.272], [7.202, 8.954, 5.485], [1.541, 7.73, 6.211], [8.846, 10.823, 4.079], [9.327, 5.194, 6.884], [6.68, 6.106, 4.844], [1.459, 2.841, 6.772], [8.649, 10.274, 9.861], [10.79, 1.536, 9.349], [2.392, 9.483, 4.398], [4.66, 7.475, 8.024], [0.541, 8.906, 2.62], [8.803, 8.053, 3.013], [10.114, 2.655, 3.183], [7.013, 2.77, 4.725], [0.691, 5.443, 5.523], [4.743, 2.878, 9.588]], "Si": [[9.759, 2.678, 9.827], [2.1, 8.677, 3.065], [8.366, 9.057, 6.669], [1.288, 1.301, 6.33]], "Ta": [[2.609, 5.89, 0.947], [4.497, 1.774, 0.164], [6.222, 5.549, 0.531], [10.15, 7.505, 1.822]], "Zr": [[7.704, 4.538, 5.783], [10.675, 6.701, 7.153], [5.19, 9.589, 1.254], [4.491, 9.463, 8.822], [2.719, 2.714, 2.642], [5.957, 7.431, 6.466], [8.742, 3.984, 2.162], [7.91, 8.355, 9.907]]}}, "structure_relaxed_by_dft": {"cubic_cell_side_angstrom": 10.853, "positions_angstrom": {"Hf": [[8.181, 4.972, 8.758], [10.535, 0.683, 3.16], [10.322, 10.526, 8.737], [2.508, 6.277, 5.135], [7.401, 9.378, 3.462], [4.947, 0.641, 6.052], [3.293, 3.378, 5.796], [1.968, 10.852, 0.781], [8.213, 0.895, 0.497], [3.525, 5.887, 8.777], [5.889, 1.988, 3.155], [5.21, 6.251, 3.516], [6.307, 1.988, 8.542], [10.675, 3.602, 5.029], [1.282, 8.019, 9.732], [2.369, 9.51, 6.409], [8.208, 1.193, 5.544]], "O": [[3.271, 5.159, 6.815], [4.772, 2.546, 6.774], [8.276, 1.996, 9.476], [6.217, 1.038, 10.511], [7.174, 3.544, 7.639], [4.152, 2.232, 4.185], [6.202, 0.31, 4.34], [4.34, 7.252, 5.123], [9.066, 10.477, 6.927], [2.395, 7.068, 3.17], [1.749, 3.225, 4.306], [2.738, 4.812, 10.339], [9.067, 4.615, 4.186], [6.82, 0.864, 6.88], [9.391, 7.921, 6.21], [9.744, 5.659, 1.745], [10.676, 8.544, 8.397], [3.183, 7.356, 10.287], [6.658, 4.918, 2.418], [0.189, 1.227, 5.143], [4.811, 0.602, 1.943], [3.757, 10.634, 10.61], [9.615, 2.711, 0.591], [9.883, 0.214, 1.4], [4.458, 6.066, 1.544], [2.812, 0.807, 5.942], [1.987, 4.481, 1.995], [1.017, 7.031, 0.742], [7.145, 10.185, 1.6], [9.224, 2.74, 6.128], [7.064, 7.113, 0.559], [0.932, 10.851, 7.247], [0.816, 9.975, 10.318], [4.69, 3.05, 1.616], [5.665, 8.327, 2.867], [4.868, 0.443, 8.216], [7.264, 8.675, 7.875], [4.404, 9.554, 6.528], [7.495, 2.185, 1.954], [5.306, 5.49, 9.753], [7.64, 4.453, 10.761], [8.8, 6.808, 9.049], [9.946, 4.116, 9.163], [1.388, 6.402, 8.524], [2.559, 1.918, 0.538], [9.557, 8.241, 0.306], [2.96, 9.28, 1.78], [5.83, 9.011, 10.268], [2.533, 9.125, 8.442], [6.877, 5.918, 7.287], [1.63, 0.878, 2.608], [3.86, 4.861, 4.249], [7.175, 8.949, 5.478], [1.543, 7.714, 6.181], [8.834, 10.785, 4.055], [9.312, 5.181, 6.884], [6.657, 6.11, 4.834], [1.436, 2.837, 6.769], [8.618, 10.259, 9.828], [10.805, 1.525, 9.349], [2.395, 9.487, 4.391], [4.632, 7.445, 8.01], [0.515, 8.905, 2.647], [8.762, 8.035, 3.03], [10.088, 2.621, 3.193], [7.023, 2.764, 4.705], [0.692, 5.428, 5.509], [4.735, 2.883, 9.536]], "Si": [[9.784, 2.684, 9.817], [2.091, 8.684, 3.054], [8.337, 9.035, 6.662], [1.282, 1.295, 6.329]], "Ta": [[2.596, 5.895, 0.95], [4.487, 1.789, 0.145], [6.207, 5.506, 0.546], [10.112, 7.495, 1.837]], "Zr": [[7.691, 4.54, 5.779], [10.672, 6.689, 7.121], [5.157, 9.577, 1.255], [4.482, 9.438, 8.797], [2.713, 2.725, 2.635], [5.936, 7.416, 6.456], [8.74, 3.955, 2.165], [7.868, 8.34, 9.922]]}}, "run_times": ["melt and quench on the learned potential PET-MAD-S 1.6 (with VASP's single points, to correct its pressure), 6 runs (97 to 104 atoms): 3,361 to 8,928 s each on 4 vCPUs (AMD EPYC, Intel Xeon).", "r²SCAN+rVV10 relaxation in VASP, 6 runs (97 to 104 atoms): 332 to 951 s each on 16 vCPUs (AMD EPYC, Intel Xeon).", "r²SCAN response to a field in VASP, 4 runs (97 to 104 atoms): 1,035 to 2,074 s each on 16 vCPUs (AMD EPYC, Intel Xeon).", "r²SCAN+rVV10 force constants in VASP, 4 runs (97 to 104 atoms): 663 to 933 s each on 16 vCPUs (AMD EPYC).", "r²SCAN+rVV10 elastic constants in VASP, 6 runs (97 to 104 atoms): 922 to 1,506 s each on 16 vCPUs (AMD EPYC, Intel Xeon).", "HSE06 levels in VASP, 4 runs (97 to 104 atoms): 197 to 296 s each on 16 vCPUs (AMD EPYC).", "r²SCAN optical spectrum in VASP, 4 runs (97 to 104 atoms): 537 to 1,154 s each on 16 vCPUs (AMD EPYC)."]}